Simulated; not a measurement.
{"formula": "K2Cd2PoO6", "space_group": "C2/m", "property": "spin–orbit splittings at the band edges", "method": {"name": "r²SCAN with spin–orbit coupling", "program": "dft", "known_error": "In our tests on 11 semiconductors with no atom heavier than tellurium, r²SCAN's split-off energies were typically 5% under the measured ones (in Carrier and Wei, arXiv:cond-mat/0403409), while its gaps are usually too narrow, and its spin splittings have had only one test against measurement (Sakano et al., arXiv:1205.3005)."}, "notes": ["The bands, and so the gap, were made self-consistent with spin–orbit coupling, with no atom moved.", "The crystal has an inversion, which with time reversal keeps every level twofold, so no band's spins are split.", "Coordinates of k are in the reciprocal axes of the conventional cell.", "The remaining notes are on the crystal's structure and ground state.", "Nearly all the compounds of Po from which the hull is built are copies of like elements' compounds, so a missing competing phase is likelier than usual.", "The gap of an oxide of Zn, Cd, In or tetravalent Sn in r²SCAN is often half the real one."], "structure": {"cell": {"a": 5.874, "b": 9.897, "c": 6.581, "beta": 109.2}, "sites": [["K", "4g", 0, 0.1793, 0], ["Cd", "4h", 0, 0.3365, 0.5], ["Po", "2c", 0, 0, 0.5], ["O", "4i", 0.2266, 0, 0.317], ["O", "8j", 0.2124, 0.1516, 0.6844]], "relaxed_in": "r²SCAN", "starting_structure": "a guess, made by putting other elements into another crystal's structure, with its cell estimated from like compounds, by learned potentials and a fit to DFT's volumes"}, "values": {"r²SCAN_gap_without_the_coupling_eV": 1.46, "r²SCAN_gap_with_the_coupling_eV": 1.48, "valence_top_at": "near k = (0.23, 1, −0.22)", "conduction_bottom_at": "Γ", "valence_spin_splitting_meV": 0, "valence_spin_splitting_coefficient_α_eV_Å": 0, "conduction_spin_splitting_meV": 0, "conduction_spin_splitting_coefficient_α_eV_Å": 0}, "ground_state": {"method": "r²SCAN", "program": "dft", "energy_above_hull_meV_per_atom": 0, "magnetic_order": "none"}, "notes_on_the_results": {"notes": ["Without the coupling, neither edge is a threefold level that lies clear of the other bands, so no split-off energy is given."]}, "run_times": {"this_property": ["r²SCAN+SOC single point with band energies (11 atoms, 63 k-points, with a search for the band edges over many further k-points): 2.3 min on 16 vCPUs (Intel Xeon)."]}}